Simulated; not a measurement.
{"formula": "C", "space_group": "Fd-3m", "property": "the electronic and static permittivities, Born charges and optical vibrations at Γ", "method": {"name": "the dielectric response, starting from the crystal as relaxed in HSE06", "program": "our DFT code", "run_in": "HSE06", "as_run": ["Our DFT code calculated the response to a field and the vibrations at Γ by perturbation theory in HSE06, for the relaxed crystal."], "by_quantity": ["birefringence: HSE06, of the electrons alone, at long wavelengths; in size", "refractive index: HSE06, of the electrons alone, at long wavelengths"], "in_general": "Perturbation theory gives the electronic permittivity and, except in most magnets, the Born charges. Where it can't take the ground state's functional, another stands in. Harmonic vibrations give the ions' part. Against measurements, r²SCAN's electronic permittivity was typically 5% off (HSE06's 2%), at worst 31% high or 66% low, and the top frequency 3%. Across 120 crystals, r²SCAN's static permittivity was typically 4% off below 20, and 21% above. Our DFT code gives the electrons' response and force constants. A repeat uses VASP. Our own scripts take slopes where runs give only forces or Berry phases, impose symmetry and sum rules, find the modes, and apply Gonze and Lee's formulas."}, "notes": ["Our DFT code calculated the response to a field and the vibrations at Γ by perturbation theory in HSE06, for the relaxed crystal.", "The Born charges are zero by symmetry."], "structure": {"origin_choice": 2, "cell": {"a": 3.546}, "sites": [["C", "8a", 0.125, 0.125, 0.125]], "relaxed_in": "HSE06", "starting_structure": "a measured one from the Crystallography Open Database"}, "values": {"electronic_permittivity": 5.58, "static_permittivity": 5.6, "refractive_index": 2.361, "birefringence": 0, "lowest_optical_vibration_at_Γ_in_cm⁻¹": 1372, "highest_vibration_at_Γ_without_the_longitudinal_shift_in_cm⁻¹": 1372, "highest_vibration_at_Γ_with_the_longitudinal_shift_in_cm⁻¹": 1372}, "notes_on_the_results": {"notes": ["Electronic permittivity ε∞, with the ions held: 5.58. Well below the gap and above the vibrations, the mean gives a refractive index of 2.361.", "No vibration is polar, so the static permittivity is the same.", "Optical vibrations at Γ in cm⁻¹: 1372 (×3)."]}, "run_times": {"this_calculation": ["Our DFT code, HSE06 DFPT Γ-point phonons with their ground state (2 atoms, 9×9×9 k-mesh): 12 s on 16 vCPUs (Intel Xeon).", "Our DFT code, HSE06 single point (2 atoms, 6×6×6 k-mesh): 3 s on 16 vCPUs (Intel Xeon).", "Our DFT code, HSE06 DFPT permittivity and Born charges with their ground state (2 atoms, 6×6×6 k-mesh, 6×6×6 k-mesh for the field's response in a reduced basis, 5×5×5 k-mesh for the exact exchange in that response): 5 s on 16 vCPUs (Intel Xeon).", "Together these used 5.3 vCPU-minutes."]}}